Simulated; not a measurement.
{"formula": "Rb6TeO6", "space_group": "R-3", "property": "refractive index and optical absorption", "method": {"name": "r²SCAN by independent particles, moved to HSE06's gap, without excitons, local fields, phonons or spin–orbit coupling", "program": "dft", "known_error": "In our tests on 54 crystals with direct gaps over 1.2 eV, it missed the refractive index measured below the gap by 3% on average, while Abbe numbers were about a quarter too high, and absorption near the edge was often only half the measured."}, "notes": ["If p, d or f levels of Te form a band edge, spin–orbit coupling mixes them, which can brighten a weak or forbidden transition, though not one that parity forbids.", "The onsets share the error of HSE06's gap. In our tests on 150 semiconductors to which it gave 1 to 4 eV, HSE06 missed the measured gap by 0.3 eV on average, and was up to about 1 eV too narrow in ionic ones.", "The remaining notes are on the crystal's structure and ground state.", "The gap in r²SCAN is typically 20 to 30% too narrow, by our tests."], "values": {"refractive_index_at_long_wavelengths": 1.74, "electronic_permittivity": 3.01, "refractive_index_at_589_nm": 1.78, "birefringence_at_long_wavelengths": 0.002, "birefringence_at_589_nm": 0.002, "abbe_number": 22, "onset_of_direct_absorption_at_1_per_μm_eV": 3.47, "onset_above_band_gap_eV": 0.66, "onset_of_direct_absorption_at_10_per_μm_eV": 3.93, "direct_absorption_at_589_nm_per_μm": 0, "efficiency_of_an_ideal_solar_cell_0.5_μm_thick_by_direct_absorption_percent": 1.5}, "structure": {"cell": {"a": 10.278, "c": 8.767}, "sites": [["Rb", "18f", 0.0466, 0.2537, 0.6664], ["Te", "3a", 0, 0, 0], ["O", "18f", 0.0317, 0.1707, 0.1306]], "relaxed_in": "r²SCAN", "starting_structure": "a calculated one, made by putting other elements into a structure from the Materials Project or the Crystallography Open Database and relaxing it with the learned potential PET-OMat"}, "ground_state": {"method": "r²SCAN", "program": "dft", "energy_above_hull_meV_per_atom": 4, "magnetic_order": "none"}, "notes_on_the_results": {"notes": ["Every transition is moved up by 0.93 eV, which makes the least direct gap 2.83 eV, as in HSE06. The band gap in HSE06 is 2.81 eV, and without phonons nothing is absorbed between the two.", "The transition across r²SCAN's least direct gap, at Γ, is forbidden or nearly so: its Kane energy 2|p|²/m is under 0.01 eV. The first transition at that point whose mean Kane energy is 1 eV or more lies 0.64 eV higher.", "Direct absorption that is under 1 per μm, but can still matter in a thick piece, begins at the least direct gap of 2.83 eV.", "The polarisations' onsets lie close together: their spread, from where one reaches 1 per μm to where all do, is 0.02 eV.", "Up to 10 eV, the mean ε₂, smoothed by 0.1 eV, has peaks of 1.1 at 4.1 eV, 1.3 at 5.4 eV, 0.97 at 6.3 eV and 4.1 at 8.9 eV.", "Sunlight (AM1.5G) offers 3.0 mA/cm² above the band gap of 2.81 eV, of which a film 500 nm thick on a mirror, with no reflection at its front, absorbs 0.7. With only the radiative loss of a perfect absorber with that gap, a film's efficiency would be 1.5%."]}, "run_times": {"this_property": ["HSE06 single point with band energies (13 atoms, 54 k-points, bands at 2 k-points): 43 s on 16 vCPUs (Intel Xeon).", "r²SCAN single point with independent-particle optics (13 atoms, 80 k-points, 105 bands, k·p interpolation between the k-points): 97 s on 4 vCPUs (Intel Xeon).", "r²SCAN single point with independent-particle optics (13 atoms, 80 k-points, 1 k-point for the optics, 22 empty bands): 24 s on 4 vCPUs (Intel Xeon).", "Together these used 20 vCPU-minutes."]}}